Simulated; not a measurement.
{"material": "Al0.67Sc0.33N with In on 4.17% of the cation sites, stress-free", "series": ["Wurtzites with 2 In on cation sites, in a cell of 48 formula units, stress-free: the host changes", "Al0.67Sc0.33N with 2 X on cation sites, in a cell of 48 formula units, stress-free: the element X changes", "Al0.67Sc0.33N with n In on cation sites, in a cell of 48 formula units, stress-free: the number n changes"], "method": "Plane-wave PAW DFT in our DFT code, with static nuclei, in a neutral periodic cell of 48 formula units, Al30Sc16In2N48. Structures were searched with the learned potential PET-MAD, which also proposed the steps, and relaxed on r²SCAN+rVV10's forces at the k-point (¼, ¼, ¼). Values in r²SCAN, PBEsol and LDA are each relaxed again in that functional, on its own lattice, and HSE06's are single points on the r²SCAN+rVV10 structures. Energies, gaps and charges are taken on four k-points that include Γ, after a search for lower electronic states, which also tries spin in the main method, and in the others if the gap is narrow. A gap is between the last filled and the first empty level there, a defect's included. The smooth cutoff is centred at 570 eV, or 510 eV in HSE06. The cell's size and c/a are free, and it keeps its hexagonal shape. The cations are in one fixed quasi-random arrangement. Coordinations are Hoppe's effective ones, with their weighted bond lengths. The dopants' and vacancies' sites aren't searched again in the reversed state, so it can differ in energy. Uniform reversal is a climbing elastic band on which the columns of atoms along c are held in step. The atoms are otherwise free. A barrier is its top over the starting state. That top wasn't tested for a second unstable direction, so a lower way may lie beside it. The polarisation is half the charge that a reversal moves along c, by Berry phases. Those phases, and the images' and the reversed state's energies, are at (¼, ¼, ¼). The steepest slope is the field along c at which the band's own path would run downhill throughout. Nothing is relaxed in a field, so it only estimates the intrinsic coercive field. Real films switch by nuclei and moving walls, at lower fields. The free path holds no atoms, and its barrier depends on the cell's size. It was searched with PET-MAD, on which its way between the saddles rests. The other methods have only the saddle that is highest in the main one.", "known_errors": ["The checks against measurements give mean differences, for r²SCAN+rVV10 unless another method is named. Our marks were set beforehand. A value's is in brackets, and changes between compositions or stresses have to be within 50% of their size, with 80% going the right way.", "The polarisation, against the remanent one of AlScN, AlBN, AlYN, AlGdN, GaScN and ZnMgO films: 7% off on 15 values (mark 10%); the changes are 37% off; 6 of 6 go the right way. This met our marks.", "The steepest slope of a uniform reversal's energy against its polarisation, in stress-free cells, against alloy films' coercive fields: 4.0 times as large on 9 values (mark 50%). This missed our marks. In clamped AlScN it's 6 times. Films switch by nuclei and moving walls.", "That slope's relative changes, against those of coercive fields: the changes are 39% off; 12 of 14 go the right way. This met our marks.", "Barriers have no measured values. Other dopants weren't checked, nor the effects of vacancies.", "VASP's r²SCAN+rVV10 differs by 1% on 6 barriers (of 228 meV per formula unit on average).", "In undoped crystals, on 24 barriers (of 409 meV per formula unit on average), the differences from the RPA are 3% for r²SCAN+rVV10, 4% for r²SCAN, 8% for PBEsol, 4% for LDA and 2% for HSE06.", "The free path is searched twice, the second time harder, and the lower sound one is kept. ", "Our DFT code warns that the Berry phases' mesh is coarse, but 2×2×4 k-points changed 7 polarisations by 0.2% at most.", "Another quasi-random arrangement of the dopants changed 12 uniform barriers by 4% on average, and 19 meV per formula unit at most."], "starting_state": {"r²SCAN+rVV10": {"a_A": 3.278, "c_A": 5.03, "c_over_a": 1.534, "mean_u": 0.3943, "least_and_most_buckling_of_a_column_A": [0.34, 0.64], "volume_per_cation_site_A3": 23.4, "by_element": {"Al": {"coordination": 4.0, "bond_A": 1.909, "bader_charge_e": 2.49}, "Sc": {"coordination": 4.0, "bond_A": 2.076, "bader_charge_e": 1.88}, "In": {"coordination": 4.0, "bond_A": 2.133, "bader_charge_e": 1.52}, "N": {"coordination": 3.8, "bond_A": 1.954, "bader_charge_e": -2.25}}}, "gap_eV": {"r²SCAN+rVV10": 3.72, "HSE06": 4.55}}, "uniform_reversal": {"by the layered hexagonal structure": {"motion": "Each buckled layer flattens, and buckles the other way.", "barrier_meV_per_formula_unit": {"r²SCAN+rVV10": 94.4, "r²SCAN": 104.0, "PBEsol": 65.5, "LDA": 59.2, "HSE06": 94.2}, "polarisation_uC_per_cm2": {"r²SCAN+rVV10": 110.3, "r²SCAN": 111.0, "PBEsol": 108.9, "LDA": 109.3}, "steepest_slope_as_a_field_there_and_back_MV_per_cm": {"r²SCAN+rVV10": [13.2, 13.5], "r²SCAN": [14.3, 14.7], "PBEsol": [9.7, 10.1], "LDA": [9.2, 9.6]}, "reversed_state's_energy_meV_per_formula_unit": {"r²SCAN+rVV10": 2.8, "r²SCAN": 2.7, "PBEsol": 3.0, "LDA": 3.4}, "r²SCAN+rVV10": {"anions'_mean_travel_against_the_cations_A": 1.068, "effective_charge_of_an_anion_over_that_travel_e": -3.02, "images": {"charge_switched_uC_per_cm2": [0.0, 7.5, 17.8, 32.5, 53.2, 81.2, 115.7, 142.8, 169.8, 189.6, 203.6, 213.4, 220.7], "energy_meV_per_formula_unit": [0.0, 6.2, 24.1, 51.8, 79.7, 91.6, 89.8, 93.9, 81.7, 53.9, 26.9, 9.2, 2.8], "largest_force_left_eV_per_A": 0.03}}, "top": {"r²SCAN+rVV10": {"a_A": 3.422, "c_A": 4.408, "c_over_a": 1.288, "mean_u": 0.5288, "least_and_most_buckling_of_a_column_A": [-0.15, -0.09], "volume_per_cation_site_A3": 22.35, "by_element": {"Al": {"coordination": 4.2, "bond_A": 1.954, "bader_charge_e": 2.51}, "Sc": {"coordination": 4.7, "bond_A": 2.11, "bader_charge_e": 1.88}, "In": {"coordination": 4.7, "bond_A": 2.162, "bader_charge_e": 1.59}, "N": {"coordination": 4.2, "bond_A": 2.003, "bader_charge_e": -2.26}}}, "gap_eV": {"r²SCAN+rVV10": 2.08, "HSE06": 2.92}}}}, "lowest_free_path_found": {"search": "PET-MAD relaxed 10 paths, towards 1 reversed state. The one that was kept, by its r²SCAN+rVV10 top, began as the route by the layered hexagonal structure, taken by single columns. It has 18 high summits in PET-MAD, of which r²SCAN+rVV10 refined 1.", "barrier_meV_per_formula_unit": {"r²SCAN+rVV10": 66.9, "r²SCAN": 64.4, "PBEsol": 64.0, "LDA": 64.8, "HSE06": 63.6}, "r²SCAN+rVV10": {"barrier_eV_per_cell": 3.21, "barrier_over_the_lowest_uniform_one": 0.71, "columns_at_the_top": {"under a fifth of the way": 13, "on their way": 1, "over four fifths of the way": 10}}, "top": {"r²SCAN+rVV10": {"a_A": 3.3, "c_A": 5.017, "c_over_a": 1.52, "mean_u": 0.488, "least_and_most_buckling_of_a_column_A": [-0.61, 0.63], "volume_per_cation_site_A3": 23.65, "by_element": {"Al": {"coordination": 3.9, "bond_A": 1.902, "bader_charge_e": 2.49}, "Sc": {"coordination": 4.0, "bond_A": 2.085, "bader_charge_e": 1.89}, "In": {"coordination": 3.9, "bond_A": 2.124, "bader_charge_e": 1.53}, "N": {"coordination": 3.7, "bond_A": 1.949, "bader_charge_e": -2.25}}}, "gap_eV": {"r²SCAN+rVV10": 3.3, "HSE06": 4.12}}}, "changes": {"from": "AlN with Sc on 33.3% of the cation sites, stress-free", "the barrier to uniform reversal by the layered hexagonal structure, in meV per formula unit": {"r²SCAN+rVV10": 12.6, "r²SCAN": 12.8, "PBEsol": 12.8, "LDA": 13.2, "HSE06": 13.9, "methods_agree_on_the_sign": "yes"}, "the barrier on the lowest free path found, in meV per formula unit": {"r²SCAN+rVV10": 6.9, "r²SCAN": 6.3, "LDA": 8.0, "HSE06": 6.7, "methods_agree_on_the_sign": "yes"}, "the polarisation that reverses by the layered hexagonal structure, in μC/cm²": {"r²SCAN+rVV10": -0.2, "r²SCAN": -0.3, "PBEsol": 0.5, "LDA": 0.7, "methods_agree_on_the_sign": "too close to tell"}}, "r²SCAN+rVV10_structure_at_the_top_by_the_layered_hexagonal_structure": {"cell_A": [[10.267, 0.0, 0.0], [0.0, 11.855, 0.0], [0.0, 0.0, 8.816]], "fractional_positions": {"Al": "0.9990 0.0104 0.9626; 0.1603 0.2486 0.9621; 0.9990 0.1615 0.2190; 0.9951 0.0063 0.4682; 0.1592 0.2458 0.4689; 0.9957 0.1650 0.7125; 0.1606 0.4133 0.7083; 0.1620 0.9293 0.2177; 0.9940 0.4969 0.4641; 0.9962 0.6699 0.7095; 0.1603 0.9237 0.7116; 0.3297 0.1669 0.2142; 0.5007 0.4130 0.2152; 0.5043 0.2482 0.4604; 0.3343 0.4950 0.9614; 0.5054 0.7455 0.9580; 0.5037 0.9176 0.2191; 0.5071 0.7533 0.4736; 0.5072 0.9159 0.7127; 0.8332 0.2423 0.9670; 0.6697 0.1610 0.2277; 0.6703 0.9974 0.4630; 0.8330 0.2425 0.4653; 0.6694 0.1584 0.7061; 0.6616 0.5037 0.9696; 0.8376 0.9265 0.2217; 0.6671 0.4987 0.4638; 0.8304 0.7565 0.4694; 0.6721 0.6724 0.7078; 0.8363 0.9225 0.7089", "Sc": "0.1686 0.4061 0.2222; 0.0002 0.4956 0.9641; 0.1655 0.7588 0.9647; 0.1614 0.7571 0.4681; 0.3336 0.9972 0.9687; 0.5063 0.2494 0.9790; 0.3375 0.0022 0.4668; 0.3314 0.1710 0.7198; 0.5077 0.4137 0.7214; 0.3413 0.6677 0.2172; 0.3360 0.4927 0.4721; 0.3367 0.6680 0.7185; 0.6705 0.9990 0.9710; 0.8250 0.4058 0.2191; 0.8298 0.7577 0.9628; 0.6649 0.6693 0.2266", "In": "0.9981 0.6727 0.2170; 0.8321 0.4116 0.7174", "N": "0.9989 0.0036 0.2354; 0.1628 0.2322 0.2363; 0.9966 0.1665 0.4825; 0.1522 0.4082 0.4814; 0.9987 0.0043 0.7276; 0.1490 0.2534 0.7282; 0.9987 0.1707 0.9812; 0.1761 0.4087 0.9775; 0.9970 0.4957 0.2354; 0.1746 0.7694 0.2287; 0.9851 0.6614 0.4881; 0.1543 0.9305 0.4810; 0.0115 0.5071 0.7225; 0.1562 0.7608 0.7249; 0.9978 0.6674 0.9656; 0.1528 0.9309 0.9823; 0.3370 0.0026 0.2285; 0.5003 0.2465 0.2337; 0.3335 0.1802 0.4782; 0.5150 0.4077 0.4797; 0.3354 0.9900 0.7273; 0.5161 0.2393 0.7311; 0.3218 0.1729 0.9833; 0.5007 0.4249 0.9839; 0.3432 0.4910 0.2316; 0.5021 0.7630 0.2409; 0.3437 0.6713 0.4813; 0.5143 0.9136 0.4824; 0.3233 0.4896 0.7295; 0.5152 0.7561 0.7252; 0.3442 0.6602 0.9739; 0.5024 0.9016 0.9832; 0.6672 0.9987 0.2368; 0.8351 0.2320 0.2375; 0.6662 0.1621 0.4725; 0.8296 0.4109 0.4751; 0.6697 0.9987 0.7241; 0.8302 0.2307 0.7286; 0.6784 0.1676 0.9941; 0.8184 0.4064 0.9823; 0.6543 0.4946 0.2338; 0.8285 0.7701 0.2416; 0.6695 0.6656 0.4823; 0.8354 0.9224 0.4816; 0.6659 0.5169 0.7334; 0.8327 0.7580 0.7190; 0.6601 0.6630 0.9799; 0.8480 0.9281 0.9830"}}, "run_times": ["one route's r²SCAN+rVV10 relaxations and elastic bands in our DFT code, with starts and steps from PET-MAD (96 atoms): 739 s on 8 vCPUs (AMD EPYC).", "a search for paths with PET-MAD, and its r²SCAN+rVV10 saddles in our DFT code, 2 runs (96 atoms): 2,990 to 4,197 s each on 16 vCPUs (AMD EPYC, Intel Xeon).", "r²SCAN+rVV10 single points in our DFT code, with a search for lower electronic states and Bader charges (96 atoms): 534 s on 16 vCPUs (AMD EPYC).", "the phases, bands and saddle relaxed again in r²SCAN, in our DFT code, with steps from PET-MAD (96 atoms): 858 s on 8 vCPUs (AMD EPYC).", "r²SCAN single points in our DFT code, with a search for lower electronic states (96 atoms): 228 s on 16 vCPUs (AMD EPYC).", "the phases, bands and saddle relaxed again in PBEsol, in our DFT code, with steps from PET-MAD (96 atoms): 605 s on 8 vCPUs (AMD EPYC).", "PBEsol single points in our DFT code, with a search for lower electronic states (96 atoms): 36 s on 16 vCPUs (AMD EPYC).", "the phases, bands and saddle relaxed again in LDA, in our DFT code, with steps from PET-MAD (96 atoms): 708 s on 8 vCPUs (AMD EPYC).", "LDA single points in our DFT code, with a search for lower electronic states (96 atoms): 62 s on 16 vCPUs (AMD EPYC).", "HSE06 single points in our DFT code, with a search for lower electronic states (96 atoms): 34 s on one H200.", "r²SCAN+rVV10 single points in our DFT code, with a search for lower electronic states and Berry phases (96 atoms): 304 s on 16 vCPUs (AMD EPYC).", "r²SCAN single points in our DFT code, with a search for lower electronic states and Berry phases (96 atoms): 334 s on 16 vCPUs (AMD EPYC).", "PBEsol single points in our DFT code, with a search for lower electronic states and Berry phases (96 atoms): 70 s on 16 vCPUs (AMD EPYC).", "LDA single points in our DFT code, with a search for lower electronic states and Berry phases (96 atoms): 64 s on 16 vCPUs (AMD EPYC)."]}